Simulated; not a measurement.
{"step": "HfCl* → Hf* + Cl*", "face": "HfSi(210)", "about": "Part of a network of reactions for the thermal atomic layer deposition of HfSi on itself. The slab was cut from the crystal at rev-vdW-DF2's lattice (a = 6.878, b = 3.778, c = 5.234 Å), and is 6.0 Å thick, with its lowest 42% of atoms held and Si outermost. In rev-vdW-DF2 it had the lowest surface energy of 39 endings of 9 low-index faces that aren't polar, each in its smallest cell, at chemical potentials midway between those of the film's equilibria with its two neighbouring solids. In rev-vdW-DF2's tests of this slab with Cl, CO and an adatom, a finer k-mesh than the energies' moved an energy of adsorption by up to 0.004 eV (0.2%), a wider cell (where the site was the same) by 0.009 eV (0.5%), and more held layers by 0.07 eV (4.1%), where the percentages are of those energies' mean size.", "method": "Plane-wave PAW DFT in our DFT code. rev-vdW-DF2 made the structures and vibrations, from starts that learned potentials proposed, and r²SCAN+rVV10, optB88-vdW and RPBE are single points on those structures. optB88-vdW is close kin to rev-vdW-DF2, so their agreement shows little, and RPBE has no dispersion, so it binds large fragments too weakly. A star marks what is adsorbed. Each fragment is alone in its cell on a clean face, where a film that grows is crowded and rough. Energies are electronic, with no zero-point energy unless they say so. The slab is Hf24Si24, with its lowest 20 atoms held, in a cell of 1.07 nm² by 22.5 Å, with a dipole correction. Its k-mesh is 2×2 shifted for structures and 3×3 for energies, which are extrapolated from a Gaussian smearing of 0.2 eV. Each energy had a search for lower electronic states. rev-vdW-DF2's also tested for a magnet, and the other methods have spin only where it found one. Wavenumbers are with the slab held still, so by the reduced mass the stretch of a bond to one of its atoms is too low, by up to about half where that atom is much the lighter. Reactants and products are each at their lowest found, and apart, from runs that aren't among those timed here. Atoms count as bonded within 1.22 times the sum of their covalent radii plus 0.1 Å, and hollows of different stacking aren't told apart.", "search": "The learned potential PET-MAD began 18 scans and 40 guesses with the bonds half made, and refined the lowest, which it also tried at 24 other places. Another learned potential climbed from 32 copies of the lowest tops. DFT tried 3 of the lowest paths, and a lower one may exist. Moves between sites and conformers are taken to be faster than the step. One calculator jumped between all these structures, which is the likely cause of any warning on its trajectory's energy.", "known_errors": ["Against 15 barriers of small molecules on Ru, Rh, Ir and NiAl, derived from measurements (three are those of functionals that match molecular beams, one of them RPBE), the mean absolute error was 0.41 eV (46% of the mean size) in rev-vdW-DF2, 0.50 (55%) in r²SCAN+rVV10, 0.35 (39%) in optB88-vdW and 0.16 (18%) in RPBE. On average rev-vdW-DF2 put the 7 from the gas 0.56 eV (77%) too low, the 5 splittings on the surface 0.29 eV (31%) too low and the 3 recombinations 0.28 eV (22%) too high. In rev-vdW-DF2, 29 differences between them of over 0.2 eV (0.87 on average) were 58% off, and 86% had the right sign. So rev-vdW-DF2 missed our pass mark (0.2 eV and 25%, with differences under 50% off and 85% right in sign). RPBE met it. Trends between faces are barely tested. No measured case had a halogen, a precursor or a large ligand, or was on Mo or a silicide.", "In all 26 whole reactions that were checked against tabulated enthalpies (of metal halides, carbonyls and RuO₄), all four methods put the way from the gaseous precursor to the film too far uphill, by a mean 1.6 to 1.9 eV a molecule (47% to 57% of the mean size). Their spread doesn't show this error, and how it's shared among the steps is unknown.", "A random 162 steps were searched again on PET-MAD alone, about three times as hard and from another seed. In rev-vdW-DF2 its top was over 0.1 eV lower (about 14% of a typical barrier) in 24, and that much higher in 11. Only 10 of the lower ones were converged saddles that lead to the products, and those were at most 0.5 eV lower.", "As a test of the program alone, VASP made r²SCAN+rVV10 single points on the same structures for 1099 steps of smaller fragments without spin. Its barriers differed from our DFT code's by a mean 0.004 eV (0.6% of their mean size), and by at most 0.03."], "outcome": "The top is a saddle that was converged on DFT's forces, with a negative curvature along its mode. DFT relaxations from its two sides gave the structures before and after it. Those could stop at 0.05 eV/Å, so either may be a shelf and no true minimum.", "top_above_the_reactants_eV": {"rev-vdW-DF2": 1.15, "r²SCAN+rVV10": 1.3, "optB88-vdW": 1.16, "RPBE": 1.25, "range": "0.15 eV, 12% of their mean size (0.15 eV without RPBE)"}, "reaction_energy_eV": {"rev-vdW-DF2": 0.97, "r²SCAN+rVV10": 1.14, "optB88-vdW": 0.94, "RPBE": 0.93, "range": "0.21 eV, 21% of their mean size (0.20 eV without RPBE)", "signs": "agree"}, "rates": {"about": "By transition-state theory, at kT/h over the highest in free energy of the top and the two sides, with no tunnelling, diffusion or count of equivalent paths. Where two fragments meet, a constant is per site, and is to be multiplied by both coverages. The adsorbate's atoms vibrate harmonically on a rigid slab, with imaginary modes and those under 50 cm⁻¹ raised to that, which understates the entropy of what is loosely bound.", "°C": [200, 300, 400], "forward": {"rev-vdW-DF2_zero_point_change_to_the_top_eV": -0.01, "rev-vdW-DF2_prefactor_over_the_top_at_300_°C_per_s": "3.8e+12", "log10_rate_constant_per_s": {"rev-vdW-DF2": [0.5, 2.6, 4.1], "r²SCAN+rVV10": [-1.2, 1.2, 2.9], "optB88-vdW": [0.4, 2.5, 4.0], "RPBE": [-0.6, 1.7, 3.4], "range": [1.7, 1.4, 1.2], "range_without_RPBE": [1.7, 1.4, 1.2]}}, "backward": {"rev-vdW-DF2_zero_point_change_to_the_top_eV": -0.01, "rev-vdW-DF2_prefactor_over_the_top_at_300_°C_per_s": "1.6e+12", "log10_rate_constant_per_s": {"rev-vdW-DF2": [10.4, 10.7, 11.0], "r²SCAN+rVV10": [10.6, 10.9, 11.1], "optB88-vdW": [10.0, 10.4, 10.7], "RPBE": [8.9, 9.5, 9.9], "range": [1.7, 1.4, 1.2], "range_without_RPBE": [0.6, 0.5, 0.4]}}}, "in_rev-vdW-DF2": {"apart": {"HfCl*": "Hf to 4 Hf and 2 Si; Cl to 1 Hf", "Hf*": "Hf to 4 Hf and 2 Si", "Cl*": "Cl to 1 Hf"}, "along_the_path": {"before": {"eV_against_the_top_on_the_structures_mesh": -1.13, "parting_Hf1–Cl2_Å": 2.34, "bonded": "Hf to 4 Hf and 2 Si"}, "top": {"eV_against_the_top_on_the_structures_mesh": 0.0, "parting_Hf1–Cl2_Å": 3.28, "bonded": "Hf to 4 Hf and 2 Si; Cl to 2 Hf"}, "after": {"eV_against_the_top_on_the_structures_mesh": -0.06, "parting_Hf1–Cl2_Å": 3.92, "bonded": "Hf to 4 Hf and 2 Si; Cl to 2 Hf"}}, "at_the_top": {"bonds_to_the_slab_Å": {"Hf1–Si(s)": [2.48, 2.7], "Hf1–Hf(s)": [3.11, 3.18, 3.38, 3.42], "Cl2–Hf(s)": [2.71, 2.88]}, "bader_charge_e": -0.12, "bader_charges_e": {"Hf1": 0.6, "Cl2": -0.72}, "work_function_eV": {"clean": 4.4, "with_it": 3.96}, "d_band_centre_of_the_bonded_atoms_when_clean_eV": 1.41, "largest_move_of_a_slab_atom_Å": 0.45, "wavenumbers_cm-1": "66i 54 77 106 146 183", "structure_Å": "Hf1 0.00 0.00 1.33; Cl2 -3.08 -1.07 1.69; Si(s) -0.06 0.01 -1.15; Hf(s) -2.71 0.03 -0.76; Hf(s) 2.32 1.23 -0.80; Hf(s) 1.79 -1.96 -0.42; Hf(s) -0.59 2.52 -0.38; Si(s) -0.84 -2.13 -0.11; Hf(s) -3.36 -3.13 -0.30"}}, "run_times": ["a search for a fragment's poses with the learned potential PET-MAD (50 atoms): 66 s on 16 vCPUs (Intel Xeon).", "a search for a step's saddles with the learned potential PET-MAD (50 atoms): 398 s on 16 vCPUs (Intel Xeon).", "rev-vdW-DF2 search for a saddle and its ends in our DFT code, with the learned potential PET-MAD choosing the steps (50 atoms): 490 s on 16 vCPUs (AMD EPYC).", "rev-vdW-DF2 relaxation of a slab in our DFT code (48 atoms): 69 s on 16 vCPUs (Intel Xeon).", "rev-vdW-DF2 single point on a slab in our DFT code, with a search for lower electronic states, 3 runs (48 to 50 atoms): 25 to 416 s each on 16 vCPUs (Intel Xeon).", "r²SCAN+rVV10 single point on a slab in our DFT code, with a search for lower electronic states, 2 runs (48 to 50 atoms): 84 to 90 s each on 16 vCPUs (AMD EPYC).", "optB88-vdW single point on a slab in our DFT code, with a search for lower electronic states, 2 runs (48 to 50 atoms): 30 to 50 s each on 16 vCPUs (AMD EPYC).", "RPBE single point on a slab in our DFT code, with a search for lower electronic states, 2 runs (48 to 50 atoms): 24 to 80 s each on 16 vCPUs (AMD EPYC, Intel Xeon).", "searches for saddles and their ends with a learned potential, and not DFT (50 atoms): 11 s on one shared H100.", "rev-vdW-DF2 force constants of an adsorbate by finite differences in our DFT code (50 atoms): 324 s on 16 vCPUs (Intel Xeon)."]}